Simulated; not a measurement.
{"formula": "SrIr2SnSb", "space_group": "P4/nmm", "property": "electric field gradients and quadrupole couplings", "method": {"name": "r²SCAN", "program": "dft", "known_error": "These runs use's own PAW data, which differ from the ground state's."}, "notes": ["The gradients are for atoms at rest. Vzz is the tensor's principal value of largest size. A coupling is the size of eQVzz/h, for the isotope's tabulated quadrupole moment Q (Stone, IAEA, INDC(NDS)-0833, 2021). A site's number counts its element's sites in the structure's order.", "Spin–orbit coupling is left out, which can move the gradients at and beside Ir, Sn and Sb. In our tests it moved some heavy elements' by next to nothing, and Bi's in Bi₂Se₃ by over half."], "caution": "Some of these results are doubtful; see the notes after them.", "structure": {"origin_choice": 2, "cell": {"a": 4.441, "c": 11.115}, "sites": [["Sr", "2c", 0.25, 0.25, 0.2495], ["Ir", "2a", 0.75, 0.25, 0], ["Ir", "2c", 0.25, 0.25, 0.6343], ["Sn", "2b", 0.75, 0.25, 0.5], ["Sb", "2c", 0.25, 0.25, 0.8684]], "relaxed_in": "r²SCAN", "starting_structure": "a calculated one from the Open Quantum Materials Database"}, "values": {"sites": {"Sr": {"Vzz_1e21_V_per_m2": 2.5, "asymmetry": 0.0, "isotope": "87Sr", "quadrupole_coupling_size_MHz": 18.4, "highest_NQR_line_MHz": 3.07}, "Ir1": {"Vzz_1e21_V_per_m2": -5.89, "asymmetry": 0.0, "Vzz_axis": "along c", "isotope": "191Ir", "quadrupole_coupling_size_MHz": 116, "highest_NQR_line_MHz": 58.1}, "Ir2": {"Vzz_1e21_V_per_m2": -6.74, "asymmetry": 0.0, "Vzz_axis": "along c (towards a neighbouring Sb)", "isotope": "191Ir", "quadrupole_coupling_size_MHz": 133, "highest_NQR_line_MHz": 66.5}, "Sn": {"Vzz_1e21_V_per_m2": -9.38, "asymmetry": 0.0}, "Sb": {"Vzz_1e21_V_per_m2": -8.58, "asymmetry": 0.0, "isotope": "121Sb", "quadrupole_coupling_size_MHz": 113, "highest_NQR_line_MHz": 33.8}}}, "ground_state": {"method": "r²SCAN", "program": "dft", "energy_above_hull_meV_per_atom": 17, "magnetic_order": "none"}, "notes_on_the_results": {"notes": ["By Löwdin's projections in the DFT code, Ir1's d orbitals hold 8.21 electrons, and dxy + dx²−y² − (dxz + dyz)/2 − dz² is −0.18, with z along the axis of Vzz; Ir2's d orbitals hold 8.30 electrons, and dxy + dx²−y² − (dxz + dyz)/2 − dz² is +0.02, with z along the axis of Vzz. These counts move charge from anions to cations, so they compare only between sites with like neighbours, and to about 0.03 electron. A positive imbalance makes Vzz more positive, but uneven p orbitals, which aren't counted, often outweigh it.", "The gradient at Ir1 and Ir2 is less sure than the known error says.", "At Sr, Sn and Sb, a coarser mesh of k-points may change the gradient by up to a quarter, or by 0.04 × 10²¹ V/m² where it is small."]}, "run_times": {"this_property": ["r²SCAN single point with electric field gradients (10 atoms, 1,690 k-points): 59 s on 4 vCPUs (Intel Xeon).", "r²SCAN single point with electric field gradients on a coarser k-mesh as a check (10 atoms, 784 k-points): 34 s on 4 vCPUs (Intel Xeon).", "r²SCAN single point (10 atoms, 384 k-points): 25 s on 4 vCPUs (AMD EPYC).", "Together these used 7.9 vCPU-minutes."]}}